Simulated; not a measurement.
{"series": "Ions by the loss of H from MCpH(CO), in the gas", "what_changes": "the central atom, M", "about": "These values are gathered from the members' own records, and the series may have further members that aren't given here. A pair of members is compared in the methods that have both. The methods disagree on it if two put it in opposite orders, each by more than any stated margin, and it's otherwise too close to tell if one is within that margin. Signs are counted likewise. A percentage is null where the mean size is within the margin. Agreement between methods doesn't show that they're right.", "quantities": [{"quantity": "the threshold at 0 K of dissociative attachment, with the electron on what is lost, in eV", "methods_and_checks": ["A threshold is the least energy that an electron has to bring for the parts at rest, with no barrier or resonance calculated, and a negative one means that the step gives out energy. Single points in PySCF, in a triple-zeta basis with diffuse functions (quadruple zeta for CCSD(T)), on ωB97X-D3(BJ) structures, with a shared spin–orbit shift and, unless the value is vertical, zero-point energy. A member may never have been made. Each ion has the lowest form that any start reached. Other isomers weren't searched for, and may lie lower. Thresholds of attachment aren't checked against measurements."], "members": [{"member": "e⁻ + MoCpH(CO) → MoCp(CO) + H⁻", "note": "The sextet of MoCp(CO) lies too close to its doublet to be sure of its spin. In the reference determinant of B2GP-PLYP-D3(BJ), MoCp(CO) is a mixture of spins (⟨S²⟩ is 0.91, against 0.75 for a pure doublet), which makes B2GP-PLYP-D3(BJ) less sure.", "ωB97M-V": 1.99, "PBE0-D3(BJ)": 2.01, "r²SCAN-D4": 2.0, "B2GP-PLYP-D3(BJ)": 2.18, "CCSD(T)": 2.06}, {"member": "e⁻ + FeCpH(CO) → FeCp(CO) + H⁻", "note": "In the reference determinant of B2GP-PLYP-D3(BJ), FeCp(CO) is a mixture of spins (⟨S²⟩ is 4.20, against 3.75 for a pure quartet), which makes B2GP-PLYP-D3(BJ) less sure.", "ωB97M-V": 1.53, "PBE0-D3(BJ)": 1.51, "r²SCAN-D4": 1.71, "B2GP-PLYP-D3(BJ)": 2.11, "CCSD(T)": 1.65}, {"member": "e⁻ + RuCpH(CO) → RuCp(CO) + H⁻", "ωB97M-V": 2.22, "PBE0-D3(BJ)": 2.3, "r²SCAN-D4": 2.31, "B2GP-PLYP-D3(BJ)": 2.51, "CCSD(T)": 2.34}], "agreement": {"margin": 0.05, "all methods": {"on_each_member's_sign": {"agree": 3, "disagree": 0}, "on_each_pair's_order": {"agree": 3, "disagree": 0}}, "PBE0-D3(BJ) against ωB97M-V": {"on_each_member's_sign": {"agree": 3, "disagree": 0}, "on_each_pair's_order": {"agree": 3, "disagree": 0}, "mean_difference": 0.0267, "mean_absolute_difference_as_percent_of_the_mean_size": 2.1, "mean_absolute_difference_in_changes_between_members_as_percent_of_their_mean_size": 14.5}, "r²SCAN-D4 against ωB97M-V": {"on_each_member's_sign": {"agree": 3, "disagree": 0}, "on_each_pair's_order": {"agree": 3, "disagree": 0}, "mean_difference": 0.0933, "mean_absolute_difference_as_percent_of_the_mean_size": 4.9, "mean_absolute_difference_in_changes_between_members_as_percent_of_their_mean_size": 24.6}, "B2GP-PLYP-D3(BJ) against ωB97M-V": {"on_each_member's_sign": {"agree": 3, "disagree": 0}, "on_each_pair's_order": {"agree": 3, "disagree": 0}, "mean_difference": 0.353, "mean_absolute_difference_as_percent_of_the_mean_size": 18.5, "mean_absolute_difference_in_changes_between_members_as_percent_of_their_mean_size": 56.5}, "CCSD(T) against ωB97M-V": {"on_each_member's_sign": {"agree": 3, "disagree": 0}, "on_each_pair's_order": {"agree": 3, "disagree": 0}, "mean_difference": 0.103, "mean_absolute_difference_as_percent_of_the_mean_size": 5.4, "mean_absolute_difference_in_changes_between_members_as_percent_of_their_mean_size": 7.2}}}, {"quantity": "the threshold at 0 K of dissociative ionisation, in eV", "methods_and_checks": ["A threshold is the least energy that an electron has to bring for the parts at rest, with no barrier or resonance calculated, and a negative one means that the step gives out energy. Single points in PySCF, in a triple-zeta basis with diffuse functions (quadruple zeta for CCSD(T)), on ωB97X-D3(BJ) structures, with a shared spin–orbit shift and, unless the value is vertical, zero-point energy. A member may never have been made. Each ion has the lowest form that any start reached. Other isomers weren't searched for, and may lie lower. The check that follows covers only the members that are marked as within it. On 16 measured thresholds of dissociative ionisation (of halomethanes, three hydrides and three carbonyls), ωB97M-V is off by a mean of 0.25 eV (2.1%), which passes the limit of 3% that was set beforehand, as do its trends."], "members": [{"member": "e⁻ + MoCpH(CO) → MoCp(CO)⁺ + H + 2 e⁻", "ωB97M-V": 9.11, "PBE0-D3(BJ)": 9.0, "r²SCAN-D4": 9.13, "B2GP-PLYP-D3(BJ)": 9.18, "CCSD(T)": 9.28}, {"member": "e⁻ + FeCpH(CO) → FeCp(CO)⁺ + H + 2 e⁻", "note": "The methods disagree on the spin of FeCp(CO)⁺: the triplet is lower in r²SCAN-D4, by up to 0.03 eV. The relaxed FeCp(CO)⁺ is taken as the quintet in every method. CCSD(T) is unsure, since its triples move it by 0.78 eV for this value.", "ωB97M-V": 9.23, "PBE0-D3(BJ)": 9.16, "r²SCAN-D4": 9.8, "B2GP-PLYP-D3(BJ)": 9.46, "CCSD(T)": 9.46}, {"member": "e⁻ + RuCpH(CO) → RuCp(CO)⁺ + H + 2 e⁻", "ωB97M-V": 9.37, "PBE0-D3(BJ)": 9.39, "r²SCAN-D4": 9.57, "B2GP-PLYP-D3(BJ)": 9.39, "CCSD(T)": 9.43}], "agreement": {"margin": 0.05, "all methods": {"on_each_member's_sign": {"agree": 3, "disagree": 0}, "on_each_pair's_order": {"agree": 2, "disagree": 1}}, "PBE0-D3(BJ) against ωB97M-V": {"on_each_member's_sign": {"agree": 3, "disagree": 0}, "on_each_pair's_order": {"agree": 3, "disagree": 0}, "mean_difference": -0.0533, "mean_absolute_difference_as_percent_of_the_mean_size": 0.7, "mean_absolute_difference_in_changes_between_members_as_percent_of_their_mean_size": 50.0}, "r²SCAN-D4 against ωB97M-V": {"on_each_member's_sign": {"agree": 3, "disagree": 0}, "on_each_pair's_order": {"agree": 2, "disagree": 1}, "mean_difference": 0.263, "mean_absolute_difference_as_percent_of_the_mean_size": 2.9, "mean_absolute_difference_in_changes_between_members_as_percent_of_their_mean_size": 211.5}, "B2GP-PLYP-D3(BJ) against ωB97M-V": {"on_each_member's_sign": {"agree": 3, "disagree": 0}, "on_each_pair's_order": {"agree": 2, "disagree": 1}, "mean_difference": 0.107, "mean_absolute_difference_as_percent_of_the_mean_size": 1.2, "mean_absolute_difference_in_changes_between_members_as_percent_of_their_mean_size": 80.8}, "CCSD(T) against ωB97M-V": {"on_each_member's_sign": {"agree": 3, "disagree": 0}, "on_each_pair's_order": {"agree": 2, "disagree": 0, "too_close_to_tell": 1}, "mean_difference": 0.153, "mean_absolute_difference_as_percent_of_the_mean_size": 1.7, "mean_absolute_difference_in_changes_between_members_as_percent_of_their_mean_size": 65.4}}}, {"quantity": "the threshold at 0 K of dissociative attachment, with the electron on what remains, in eV", "methods_and_checks": ["A threshold is the least energy that an electron has to bring for the parts at rest, with no barrier or resonance calculated, and a negative one means that the step gives out energy. Single points in PySCF, in a triple-zeta basis with diffuse functions (quadruple zeta for CCSD(T)), on ωB97X-D3(BJ) structures, with a shared spin–orbit shift and, unless the value is vertical, zero-point energy. A member may never have been made. Each ion has the lowest form that any start reached. Other isomers weren't searched for, and may lie lower. Thresholds of attachment aren't checked against measurements."], "members": [{"member": "e⁻ + MoCpH(CO) → MoCp(CO)⁻ + H", "note": "The methods disagree on the spin of MoCp(CO)⁻: the singlet is lower in B2GP-PLYP-D3(BJ), by up to 0.10 eV. The relaxed MoCp(CO)⁻ is taken as the quintet in every method. The triplet of MoCp(CO)⁻ lies too close to its quintet to be sure of its spin.", "ωB97M-V": 1.99, "PBE0-D3(BJ)": 1.82, "r²SCAN-D4": 1.78, "B2GP-PLYP-D3(BJ)": 2.05, "CCSD(T)": 1.98}, {"member": "e⁻ + FeCpH(CO) → FeCp(CO)⁻ + H", "note": "In ωB97M-V, FeCp(CO)⁻ is a mixture of spins (⟨S²⟩ is 2.39, against 2.00 for a pure triplet), and no energy is corrected for that.", "ωB97M-V": 1.74, "PBE0-D3(BJ)": 1.53, "r²SCAN-D4": 1.53, "B2GP-PLYP-D3(BJ)": 1.71, "CCSD(T)": 1.61}, {"member": "e⁻ + RuCpH(CO) → RuCp(CO)⁻ + H", "ωB97M-V": 1.89, "PBE0-D3(BJ)": 1.68, "r²SCAN-D4": 1.65, "B2GP-PLYP-D3(BJ)": 1.63, "CCSD(T)": 1.77}], "agreement": {"margin": 0.05, "all methods": {"on_each_member's_sign": {"agree": 3, "disagree": 0}, "on_each_pair's_order": {"agree": 2, "disagree": 1}}, "PBE0-D3(BJ) against ωB97M-V": {"on_each_member's_sign": {"agree": 3, "disagree": 0}, "on_each_pair's_order": {"agree": 3, "disagree": 0}, "mean_difference": -0.197, "mean_absolute_difference_as_percent_of_the_mean_size": 10.5, "mean_absolute_difference_in_changes_between_members_as_percent_of_their_mean_size": 16.0}, "r²SCAN-D4 against ωB97M-V": {"on_each_member's_sign": {"agree": 3, "disagree": 0}, "on_each_pair's_order": {"agree": 3, "disagree": 0}, "mean_difference": -0.22, "mean_absolute_difference_as_percent_of_the_mean_size": 11.7, "mean_absolute_difference_in_changes_between_members_as_percent_of_their_mean_size": 12.0}, "B2GP-PLYP-D3(BJ) against ωB97M-V": {"on_each_member's_sign": {"agree": 3, "disagree": 0}, "on_each_pair's_order": {"agree": 2, "disagree": 1}, "mean_difference": -0.0767, "mean_absolute_difference_as_percent_of_the_mean_size": 6.2, "mean_absolute_difference_in_changes_between_members_as_percent_of_their_mean_size": 128.0}, "CCSD(T) against ωB97M-V": {"on_each_member's_sign": {"agree": 3, "disagree": 0}, "on_each_pair's_order": {"agree": 3, "disagree": 0}, "mean_difference": -0.0867, "mean_absolute_difference_as_percent_of_the_mean_size": 4.6, "mean_absolute_difference_in_changes_between_members_as_percent_of_their_mean_size": 48.0}}}]}